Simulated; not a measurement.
{"material": "amorphous Ti₀.₇Si₀.₃O₁.₂₂N₀.₅₂ on GaN", "family": "amorphous insulators on GaN and silicon carbide", "design": {"channel": "GaN", "host": "Ti", "guest": "Si", "share": 0.3, "nitrogen": 0.3}, "what": "one periodic stack of amorphous Ti₀.₇Si₀.₃O₁.₂₂N₀.₅₂ and GaN(0001), with two interfaces", "formula": "Ga120Ti30H18N144O59Si13", "method": "Quenched from the melt with the learned potential PET-MAD, and partly relaxed in r²SCAN with the channel's inner planes held. The barriers use this stack's line-up, HSE06 edges for the channel, and dielectric-dependent PBE0 edges for the vibrating glass. The channel is two mirrored halves, whose backs are capped with hydrogen and face each other across a gap.", "check_against_measurements": {"summary": "Barriers for holes were compared with 18 photoemission values from three groups, mostly of simple oxides on GaN. A change of insulator within one group's values was 0.63 eV off, against 1.03 eV for predicting no change, but among the metal oxides alone it was hardly better than predicting no change. Barriers for electrons failed the same check (1.6 eV off, no better than no change), and oxynitrides, the interface's own dipole and the other properties are unchecked.", "properties": {"barrier for holes": {"bar": "missed, with an error in a change of 0.63 eV, where 0.5 was allowed and predicting no change gives 1.03", "least_change_taken_as_resolved": "0.65 eV"}}, "failed": {"barrier for electrons": "an error in a change of 1.63 eV, against a bar of 0.50 and 1.60 for predicting no change"}}, "known_limit": "Against 12 measured cases on GaN and SiC, ten of this method's conduction edges were within about 0.8 eV, as often high as low. MgO's was about 3 eV too low, and that of an oxide of Al and Ti 1.5 eV too high. So a change in the barrier for electrons between insulators was no better than predicting none.", "caveats": ["By our own rule, a cell is partly crystallised if its cations' strongest Bragg peak is over half a perfect crystal's. Glassy ones have 0.15 to 0.4 of it, and some lie between.", "The hybrid's gaps of these glasses can miss those of real films by about 2 eV either way. Silica's is 9.9 eV against a measured 8.9 (Afanas'ev and Stesmans, 2000), and MgO's barriers on GaN are 2.3 eV for holes and 0.1 for electrons, against a measured 1.2 and 2.8 (Supardan and colleagues, 2019)."], "against_photoemission": "This very pair wasn't compared. In the check's TiO₂ on GaN, the insulator's conduction edge over the channel's valence edge is 0.53 eV above one group's measured value, and the barrier for holes is 0.34 eV above one group's measured value. Nitrogen moves the valence edge, and this design may miss by another amount.", "quench_ps": 13.8, "partly_crystallised": false, "strongest_bragg_peak_of_the_cations": 0.302, "barriers_ev": {"electrons": 0.753, "holes": 0.005}, "r2scan_gap_at_one_k_point_ev": 1.912, "largest_force_left_ev_angstrom": 0.622, "structure_from_learned_potential": {"lattice_angstrom": [[9.567, 5.524, 0.0], [-9.567, 5.524, 0.0], [0.0, 0.0, 46.06]], "sites_fractional": [["Ga", 0.993, 0.4939, 0.6111], ["Ga", 0.1668, 0.8334, 0.6093], ["Ga", 0.0024, 0.9993, 0.6063], ["Ga", 0.1667, 0.3274, 0.606], ["Ga", 0.3281, 0.6619, 0.6072], ["Ga", 0.344, 0.1676, 0.6116], ["Ga", 0.4979, 0.5032, 0.6068], ["Ga", 0.6705, 0.8361, 0.6094], ["Ga", 0.5006, 0.9959, 0.6096], ["Ga", 0.6678, 0.3401, 0.609], ["Ga", 0.8328, 0.6675, 0.6068], ["Ga", 0.8369, 0.1653, 0.6122], ["N", 0.1602, 0.6619, 0.5959], ["N", 0.3375, 0.0008, 0.5955], ["N", 0.1755, 0.1641, 0.5949], ["N", 0.3291, 0.4983, 0.5936], ["N", 0.4992, 0.8289, 0.5954], ["N", 0.4989, 0.3346, 0.595], ["N", 0.6663, 0.6694, 0.594], ["N", 0.8355, 0.0028, 0.5944], ["N", 0.668, 0.1681, 0.598], ["N", 0.8332, 0.5008, 0.5947], ["N", 0.0015, 0.8308, 0.594], ["N", 0.9991, 0.3309, 0.5958], ["Ga", 0.1648, 0.6656, 0.5531], ["Ga", 0.334, 0.0006, 0.553], ["Ga", 0.1688, 0.1661, 0.5525], ["Ga", 0.3329, 0.5, 0.5516], ["Ga", 0.5004, 0.8329, 0.5527], ["Ga", 0.4991, 0.3325, 0.5527], ["Ga", 0.6668, 0.6677, 0.5521], ["Ga", 0.8333, 0.0008, 0.5526], ["Ga", 0.6674, 0.1668, 0.5538], ["Ga", 0.8336, 0.5, 0.5525], ["Ga", 0.0004, 0.8328, 0.5521], ["Ga", 0.999, 0.3329, 0.5531], ["N", 0.0, 0.5, 0.5389], ["N", 0.1667, 0.8333, 0.5389], ["N", 0.0, 0.0, 0.5389], ["N", 0.1667, 0.3333, 0.5389], ["N", 0.3333, 0.6667, 0.5389], ["N", 0.3333, 0.1667, 0.5389], ["N", 0.5, 0.5, 0.5389], ["N", 0.6667, 0.8333, 0.5389], ["N", 0.5, 0.0, 0.5389], ["N", 0.6667, 0.3333, 0.5389], ["N", 0.8333, 0.6667, 0.5389], ["N", 0.8333, 0.1667, 0.5389], ["Ga", 0.0, 0.5, 0.4964], ["Ga", 0.1667, 0.8333, 0.4964], ["Ga", 0.0, 0.0, 0.4964], ["Ga", 0.1667, 0.3333, 0.4964], ["Ga", 0.3333, 0.6667, 0.4964], ["Ga", 0.3333, 0.1667, 0.4964], ["Ga", 0.5, 0.5, 0.4964], ["Ga", 0.6667, 0.8333, 0.4964], ["Ga", 0.5, 0.0, 0.4964], ["Ga", 0.6667, 0.3333, 0.4964], ["Ga", 0.8333, 0.6667, 0.4964], ["Ga", 0.8333, 0.1667, 0.4964], ["N", 0.1667, 0.6667, 0.4825], ["N", 0.3333, 1.0, 0.4825], ["N", 0.1667, 0.1667, 0.4825], ["N", 0.3333, 0.5, 0.4825], ["N", 0.5, 0.8333, 0.4825], ["N", 0.5, 0.3333, 0.4825], ["N", 0.6667, 0.6667, 0.4825], ["N", 0.8333, 1.0, 0.4825], ["N", 0.6667, 0.1667, 0.4825], ["N", 0.8333, 0.5, 0.4825], ["N", 0.0, 0.8333, 0.4825], ["N", 1.0, 0.3333, 0.4825], ["Ga", 0.1667, 0.6667, 0.44], ["Ga", 0.3333, 1.0, 0.44], ["Ga", 0.1667, 0.1667, 0.44], ["Ga", 0.3333, 0.5, 0.44], ["Ga", 0.5, 0.8333, 0.44], ["Ga", 0.5, 0.3333, 0.44], ["Ga", 0.6667, 0.6667, 0.44], ["Ga", 0.8333, 1.0, 0.44], ["Ga", 0.6667, 0.1667, 0.44], ["Ga", 0.8333, 0.5, 0.44], ["Ga", 0.0, 0.8333, 0.44], ["Ga", 1.0, 0.3333, 0.44], ["N", 0.0, 0.5, 0.4261], ["N", 0.1667, 0.8333, 0.4261], ["N", 0.0, 0.0, 0.4261], ["N", 0.1667, 0.3333, 0.4261], ["N", 0.3333, 0.6667, 0.4261], ["N", 0.3333, 0.1667, 0.4261], ["N", 0.5, 0.5, 0.4261], ["N", 0.6667, 0.8333, 0.4261], ["N", 0.5, 0.0, 0.4261], ["N", 0.6667, 0.3333, 0.4261], ["N", 0.8333, 0.6667, 0.4261], ["N", 0.8333, 0.1667, 0.4261], ["Ga", 0.0, 0.5, 0.3836], ["Ga", 0.1667, 0.8333, 0.3836], ["Ga", 0.0, 0.0, 0.3836], ["Ga", 0.1667, 0.3333, 0.3836], ["Ga", 0.3333, 0.6667, 0.3836], ["Ga", 0.3333, 0.1667, 0.3836], ["Ga", 0.5, 0.5, 0.3836], ["Ga", 0.6667, 0.8333, 0.3836], ["Ga", 0.5, 0.0, 0.3836], ["Ga", 0.6667, 0.3333, 0.3836], ["Ga", 0.8333, 0.6667, 0.3836], ["Ga", 0.8333, 0.1667, 0.3836], ["N", 0.1667, 0.6667, 0.3697], ["N", 0.3333, 1.0, 0.3697], ["N", 0.1667, 0.1667, 0.3697], ["N", 0.3333, 0.5, 0.3697], ["N", 0.5, 0.8333, 0.3697], ["N", 0.5, 0.3333, 0.3697], ["N", 0.6667, 0.6667, 0.3697], ["N", 0.8333, 1.0, 0.3697], ["N", 0.6667, 0.1667, 0.3697], ["N", 0.8333, 0.5, 0.3697], ["N", 0.0, 0.8333, 0.3697], ["N", 1.0, 0.3333, 0.3697], ["H", 0.3333, 1.0, 0.3476], ["H", 0.1667, 0.1667, 0.3476], ["H", 0.3333, 0.5, 0.3476], ["H", 0.5, 0.8333, 0.3476], ["H", 0.6667, 0.6667, 0.3476], ["H", 0.6667, 0.1667, 0.3476], ["H", 0.8333, 0.5, 0.3476], ["H", 0.0, 0.8333, 0.3476], ["H", 1.0, 0.3333, 0.3476], ["Ga", 0.9962, 0.5029, 0.0008], ["Ga", 0.1652, 0.8359, 0.0016], ["Ga", 0.9925, 0.0007, 0.0007], ["Ga", 0.1662, 0.3429, 0.9995], ["Ga", 0.3363, 0.6713, 0.0021], ["Ga", 0.3255, 0.1679, 0.999], ["Ga", 0.5052, 0.5023, 0.9999], ["Ga", 0.6654, 0.8341, 0.0025], ["Ga", 0.4971, 0.0028, 0.0043], ["Ga", 0.6544, 0.3275, 0.9984], ["Ga", 0.835, 0.6726, 0.0002], ["Ga", 0.8292, 0.1673, 0.999], ["N", 0.1673, 0.6682, 0.0145], ["N", 0.3299, 0.0053, 0.0142], ["N", 0.1607, 0.1715, 0.0127], ["N", 0.338, 0.5043, 0.0135], ["N", 0.4984, 0.8347, 0.0159], ["N", 0.4929, 0.3298, 0.0142], ["N", 0.6673, 0.6689, 0.0148], ["N", 0.8295, 0.0031, 0.0147], ["N", 0.6668, 0.1702, 0.0145], ["N", 0.8252, 0.497, 0.0125], ["N", 0.0, 0.8393, 0.0151], ["N", 0.9956, 0.3344, 0.0132], ["Ga", 0.1669, 0.6669, 0.0569], ["Ga", 0.3324, 0.0013, 0.0568], ["Ga", 0.1662, 0.1675, 0.0559], ["Ga", 0.3345, 0.5003, 0.0563], ["Ga", 0.4999, 0.8329, 0.0577], ["Ga", 0.4993, 0.3324, 0.0562], ["Ga", 0.6668, 0.6664, 0.0567], ["Ga", 0.8332, 0.0008, 0.0568], ["Ga", 0.668, 0.1683, 0.0566], ["Ga", 0.8315, 0.4991, 0.0557], ["Ga", 0.9997, 0.8341, 0.0569], ["Ga", 0.9993, 0.333, 0.0561], ["N", 0.0, 0.5, 0.0703], ["N", 0.1667, 0.8333, 0.0703], ["N", 0.0, 0.0, 0.0703], ["N", 0.1667, 0.3333, 0.0703], ["N", 0.3333, 0.6667, 0.0703], ["N", 0.3333, 0.1667, 0.0703], ["N", 0.5, 0.5, 0.0703], ["N", 0.6667, 0.8333, 0.0703], ["N", 0.5, 0.0, 0.0703], ["N", 0.6667, 0.3333, 0.0703], ["N", 0.8333, 0.6667, 0.0703], ["N", 0.8333, 0.1667, 0.0703], ["Ga", 0.0, 0.5, 0.1128], ["Ga", 0.1667, 0.8333, 0.1128], ["Ga", 0.0, 0.0, 0.1128], ["Ga", 0.1667, 0.3333, 0.1128], ["Ga", 0.3333, 0.6667, 0.1128], ["Ga", 0.3333, 0.1667, 0.1128], ["Ga", 0.5, 0.5, 0.1128], ["Ga", 0.6667, 0.8333, 0.1128], ["Ga", 0.5, 0.0, 0.1128], ["Ga", 0.6667, 0.3333, 0.1128], ["Ga", 0.8333, 0.6667, 0.1128], ["Ga", 0.8333, 0.1667, 0.1128], ["N", 0.1667, 0.6667, 0.1267], ["N", 0.3333, 1.0, 0.1267], ["N", 0.1667, 0.1667, 0.1267], ["N", 0.3333, 0.5, 0.1267], ["N", 0.5, 0.8333, 0.1267], ["N", 0.5, 0.3333, 0.1267], ["N", 0.6667, 0.6667, 0.1267], ["N", 0.8333, 1.0, 0.1267], ["N", 0.6667, 0.1667, 0.1267], ["N", 0.8333, 0.5, 0.1267], ["N", 0.0, 0.8333, 0.1267], ["N", 1.0, 0.3333, 0.1267], ["Ga", 0.1667, 0.6667, 0.1692], ["Ga", 0.3333, 1.0, 0.1692], ["Ga", 0.1667, 0.1667, 0.1692], ["Ga", 0.3333, 0.5, 0.1692], ["Ga", 0.5, 0.8333, 0.1692], ["Ga", 0.5, 0.3333, 0.1692], ["Ga", 0.6667, 0.6667, 0.1692], ["Ga", 0.8333, 1.0, 0.1692], ["Ga", 0.6667, 0.1667, 0.1692], ["Ga", 0.8333, 0.5, 0.1692], ["Ga", 0.0, 0.8333, 0.1692], ["Ga", 1.0, 0.3333, 0.1692], ["N", 0.0, 0.5, 0.1831], ["N", 0.1667, 0.8333, 0.1831], ["N", 0.0, 0.0, 0.1831], ["N", 0.1667, 0.3333, 0.1831], ["N", 0.3333, 0.6667, 0.1831], ["N", 0.3333, 0.1667, 0.1831], ["N", 0.5, 0.5, 0.1831], ["N", 0.6667, 0.8333, 0.1831], ["N", 0.5, 0.0, 0.1831], ["N", 0.6667, 0.3333, 0.1831], ["N", 0.8333, 0.6667, 0.1831], ["N", 0.8333, 0.1667, 0.1831], ["Ga", 0.0, 0.5, 0.2255], ["Ga", 0.1667, 0.8333, 0.2255], ["Ga", 0.0, 0.0, 0.2255], ["Ga", 0.1667, 0.3333, 0.2255], ["Ga", 0.3333, 0.6667, 0.2255], ["Ga", 0.3333, 0.1667, 0.2255], ["Ga", 0.5, 0.5, 0.2255], ["Ga", 0.6667, 0.8333, 0.2255], ["Ga", 0.5, 0.0, 0.2255], ["Ga", 0.6667, 0.3333, 0.2255], ["Ga", 0.8333, 0.6667, 0.2255], ["Ga", 0.8333, 0.1667, 0.2255], ["N", 0.1667, 0.6667, 0.2394], ["N", 0.3333, 1.0, 0.2394], ["N", 0.1667, 0.1667, 0.2394], ["N", 0.3333, 0.5, 0.2394], ["N", 0.5, 0.8333, 0.2394], ["N", 0.5, 0.3333, 0.2394], ["N", 0.6667, 0.6667, 0.2394], ["N", 0.8333, 1.0, 0.2394], ["N", 0.6667, 0.1667, 0.2394], ["N", 0.8333, 0.5, 0.2394], ["N", 0.0, 0.8333, 0.2394], ["N", 1.0, 0.3333, 0.2394], ["H", 0.3333, 1.0, 0.2616], ["H", 0.1667, 0.1667, 0.2616], ["H", 0.3333, 0.5, 0.2616], ["H", 0.5, 0.8333, 0.2616], ["H", 0.6667, 0.6667, 0.2616], ["H", 0.6667, 0.1667, 0.2616], ["H", 0.8333, 0.5, 0.2616], ["H", 0.0, 0.8333, 0.2616], ["H", 1.0, 0.3333, 0.2616], ["O", 0.2492, 0.8731, 0.81], ["Ti", 0.834, 0.8731, 0.7891], ["O", 0.0929, 0.0777, 0.7539], ["N", 0.5816, 0.9433, 0.9186], ["N", 0.2157, 0.9612, 0.8647], ["Ti", 0.0205, 0.741, 0.9368], ["N", 0.5043, 0.969, 0.8608], ["Ti", 0.6465, 0.146, 0.9386], ["N", 0.6947, 0.6685, 0.794], ["O", 0.1565, 0.8374, 0.9624], ["Ti", 0.3144, 0.4874, 0.6647], ["O", 0.762, 0.1438, 0.8336], ["O", 0.3628, 0.7066, 0.9579], ["N", 0.0022, 0.8572, 0.6939], ["Si", 0.652, 0.5348, 0.7707], ["Si", 0.5393, 0.2538, 0.6718], ["Ti", 0.7717, 0.4159, 0.8881], ["N", 0.8056, 0.1525, 0.9566], ["O", 0.6079, 0.2862, 0.7433], ["Ti", 0.168, 0.926, 0.783], ["O", 0.3742, 0.4562, 0.9162], ["N", 0.5352, 0.1615, 0.8158], ["Ti", 0.1479, 0.984, 0.6702], ["Ti", 0.1295, 0.0781, 0.9307], ["O", 0.1316, 0.8054, 0.7533], ["N", 0.6429, 0.1801, 0.6803], ["Si", 0.5132, 0.8531, 0.9497], ["Ti", 0.8463, 0.0406, 0.9343], ["Ti", 0.4486, 0.3395, 0.9358], ["O", 0.7069, 0.8742, 0.649], ["Ti", 0.3203, 0.8117, 0.6659], ["O", 0.1793, 0.4139, 0.9618], ["Ti", 0.6629, 0.0064, 0.6744], ["O", 0.1297, 0.4635, 0.9054], ["Si", 0.0351, 0.3907, 0.726], ["O", 0.2969, 0.6391, 0.6495], ["O", 0.1463, 0.1253, 0.695], ["N", 0.5262, 0.3756, 0.6944], ["O", 0.2281, 0.2886, 0.7922], ["O", 0.637, 0.8518, 0.7635], ["O", 0.4959, 0.9411, 0.6496], ["N", 0.5662, 0.5628, 0.7423], ["O", 0.1491, 0.5532, 0.7323], ["O", 0.8137, 0.3087, 0.7768], ["O", 0.7204, 0.251, 0.9063], ["O", 0.3187, 0.3137, 0.7391], ["Ti", 0.6043, 0.6805, 0.8261], ["Ti", 0.2952, 0.874, 0.8487], ["Si", 0.5885, 0.0543, 0.8302], ["O", 0.0888, 0.1339, 0.8524], ["O", 0.9655, 0.017, 0.9602], ["N", 0.4993, 0.7196, 0.8748], ["Ti", 0.9936, 0.9801, 0.7201], ["N", 0.8593, 0.6996, 0.9603], ["Si", 0.1786, 0.2459, 0.7586], ["O", 0.2931, 0.177, 0.958], ["O", 0.6048, 0.8799, 0.7042], ["O", 0.6441, 0.3808, 0.6479], ["O", 0.3706, 0.7667, 0.7643], ["O", 0.7893, 0.526, 0.7595], ["O", 0.6456, 0.8411, 0.9625], ["O", 0.5397, 0.0351, 0.7602], ["Si", 0.2292, 0.1162, 0.8656], ["Ti", 0.5069, 0.1716, 0.7733], ["O", 0.8367, 0.8439, 0.7437], ["N", 0.0141, 0.9912, 0.6468], ["Ti", 0.2369, 0.7372, 0.7386], ["O", 0.6722, 0.6929, 0.9104], ["N", 0.764, 0.8588, 0.8315], ["O", 0.9341, 0.4512, 0.6494], ["O", 0.0268, 0.5434, 0.9612], ["Si", 0.5857, 0.9043, 0.8826], ["O", 0.019, 0.1609, 0.9158], ["Ti", 0.5289, 0.5712, 0.8879], ["O", 0.067, 0.3034, 0.7519], ["Ti", 0.7145, 0.5905, 0.9354], ["O", 0.9956, 0.881, 0.7975], ["N", 0.5431, 0.4811, 0.9606], ["O", 0.5547, 0.3899, 0.7911], ["Ti", 0.1891, 0.3058, 0.8293], ["N", 0.2293, 0.6719, 0.8598], ["O", 0.6773, 0.3692, 0.8543], ["Si", 0.3489, 0.6223, 0.8528], ["O", 0.3739, 0.5049, 0.7014], ["N", 0.481, 0.5271, 0.6471], ["O", 0.4136, 0.6322, 0.8207], ["O", 0.8051, 0.6735, 0.6467], ["O", 0.9499, 0.4881, 0.8732], ["N", 0.2556, 0.1913, 0.8998], ["Ti", 0.0248, 0.179, 0.6721], ["N", 0.8506, 0.1595, 0.6541], ["Ti", 0.6561, 0.7641, 0.7288], ["Ti", 0.8493, 0.8405, 0.6677], ["O", 0.5508, 0.9232, 0.808], ["O", 0.0497, 0.3418, 0.8237], ["O", 0.7604, 0.9887, 0.8796], ["O", 0.4988, 0.9819, 0.9646], ["O", 0.3442, 0.2378, 0.843], ["O", 0.5986, 0.2624, 0.9591], ["O", 0.1346, 0.6805, 0.9137], ["O", 0.8756, 0.0078, 0.6955], ["Ti", 0.8575, 0.3188, 0.6772], ["N", 0.0454, 0.3286, 0.6929], ["O", 0.3873, 0.1584, 0.6533], ["O", 0.5871, 0.4173, 0.9076], ["O", 0.8506, 0.5739, 0.9136], ["N", 0.8972, 0.0734, 0.799], ["N", 0.1992, 0.8555, 0.6498], ["Ti", 0.6291, 0.5372, 0.6682], ["O", 0.185, 0.3175, 0.6463], ["O", 0.5775, 0.5352, 0.8515], ["N", 0.2801, 0.4421, 0.8617], ["O", 0.6956, 0.6946, 0.6928], ["O", 0.3226, 0.0937, 0.7721], ["N", 0.8761, 0.3778, 0.7207], ["Si", 0.1062, 0.5803, 0.8852], ["Ti", 0.2107, 0.343, 0.8967], ["Ti", 0.8926, 0.2339, 0.801], ["O", 0.3064, 0.8261, 0.7041], ["Si", 0.5228, 0.8933, 0.7736], ["O", 0.0497, 0.9057, 0.9176], ["Ti", 0.5344, 0.3199, 0.8294], ["Si", 0.4486, 0.4302, 0.7202], ["Ti", 0.8654, 0.0337, 0.8426], ["Ti", 0.174, 0.5524, 0.9431], ["Si", 0.7762, 0.3777, 0.7486]]}, "structure_after_r2scan": {"lattice_angstrom": [[9.567, 5.524, 0.0], [-9.567, 5.524, 0.0], [0.0, 0.0, 46.06]], "sites_fractional": [["Ga", 0.9962, 0.4946, 0.6112], ["Ga", 0.1706, 0.8341, 0.6096], ["Ga", 0.006, 0.9999, 0.6068], ["Ga", 0.1706, 0.329, 0.6063], ["Ga", 0.3318, 0.6635, 0.6079], ["Ga", 0.3483, 0.1688, 0.6118], ["Ga", 0.5019, 0.5045, 0.6069], ["Ga", 0.6735, 0.8369, 0.6097], ["Ga", 0.5033, 0.9968, 0.61], ["Ga", 0.6711, 0.341, 0.609], ["Ga", 0.8362, 0.6683, 0.607], ["Ga", 0.8404, 0.1663, 0.6124], ["N", 0.1638, 0.6625, 0.5961], ["N", 0.3409, 0.0018, 0.5956], ["N", 0.1787, 0.1655, 0.595], ["N", 0.3327, 0.5001, 0.5938], ["N", 0.5021, 0.8301, 0.5955], ["N", 0.5026, 0.336, 0.5949], ["N", 0.67, 0.6708, 0.594], ["N", 0.8388, 0.0035, 0.5946], ["N", 0.6708, 0.1689, 0.5981], ["N", 0.8365, 0.5017, 0.5947], ["N", 0.005, 0.8316, 0.5941], ["N", 0.0027, 0.3319, 0.5958], ["Ga", 0.1653, 0.6657, 0.5534], ["Ga", 0.3345, 0.0008, 0.5533], ["Ga", 0.1692, 0.1663, 0.5527], ["Ga", 0.3332, 0.5004, 0.5519], ["Ga", 0.5007, 0.833, 0.553], ["Ga", 0.4994, 0.3327, 0.5528], ["Ga", 0.6672, 0.668, 0.5523], ["Ga", 0.8338, 0.0009, 0.5528], ["Ga", 0.6675, 0.1668, 0.5541], ["Ga", 0.834, 0.5002, 0.5526], ["Ga", 0.0009, 0.8329, 0.5523], ["Ga", 0.9994, 0.333, 0.5533], ["N", 0.0, 0.5, 0.5389], ["N", 0.1667, 0.8333, 0.5389], ["N", 0.0, 0.0, 0.5389], ["N", 0.1667, 0.3333, 0.5389], ["N", 0.3333, 0.6667, 0.5389], ["N", 0.3333, 0.1667, 0.5389], ["N", 0.5, 0.5, 0.5389], ["N", 0.6667, 0.8333, 0.5389], ["N", 0.5, 0.0, 0.5389], ["N", 0.6667, 0.3333, 0.5389], ["N", 0.8333, 0.6667, 0.5389], ["N", 0.8333, 0.1667, 0.5389], ["Ga", 0.0, 0.5, 0.4964], ["Ga", 0.1667, 0.8333, 0.4964], ["Ga", 0.0, 0.0, 0.4964], ["Ga", 0.1667, 0.3333, 0.4964], ["Ga", 0.3333, 0.6667, 0.4964], ["Ga", 0.3333, 0.1667, 0.4964], ["Ga", 0.5, 0.5, 0.4964], ["Ga", 0.6667, 0.8333, 0.4964], ["Ga", 0.5, 0.0, 0.4964], ["Ga", 0.6667, 0.3333, 0.4964], ["Ga", 0.8333, 0.6667, 0.4964], ["Ga", 0.8333, 0.1667, 0.4964], ["N", 0.1667, 0.6667, 0.4825], ["N", 0.3333, 1.0, 0.4825], ["N", 0.1667, 0.1667, 0.4825], ["N", 0.3333, 0.5, 0.4825], ["N", 0.5, 0.8333, 0.4825], ["N", 0.5, 0.3333, 0.4825], ["N", 0.6667, 0.6667, 0.4825], ["N", 0.8333, 1.0, 0.4825], ["N", 0.6667, 0.1667, 0.4825], ["N", 0.8333, 0.5, 0.4825], ["N", 0.0, 0.8333, 0.4825], ["N", 1.0, 0.3333, 0.4825], ["Ga", 0.1667, 0.6667, 0.44], ["Ga", 0.3333, 1.0, 0.44], ["Ga", 0.1667, 0.1667, 0.44], ["Ga", 0.3333, 0.5, 0.44], ["Ga", 0.5, 0.8333, 0.44], ["Ga", 0.5, 0.3333, 0.44], ["Ga", 0.6667, 0.6667, 0.44], ["Ga", 0.8333, 1.0, 0.44], ["Ga", 0.6667, 0.1667, 0.44], ["Ga", 0.8333, 0.5, 0.44], ["Ga", 0.0, 0.8333, 0.44], ["Ga", 1.0, 0.3333, 0.44], ["N", 0.0, 0.5, 0.4261], ["N", 0.1667, 0.8333, 0.4261], ["N", 0.0, 0.0, 0.4261], ["N", 0.1667, 0.3333, 0.4261], ["N", 0.3333, 0.6667, 0.4261], ["N", 0.3333, 0.1667, 0.4261], ["N", 0.5, 0.5, 0.4261], ["N", 0.6667, 0.8333, 0.4261], ["N", 0.5, 0.0, 0.4261], ["N", 0.6667, 0.3333, 0.4261], ["N", 0.8333, 0.6667, 0.4261], ["N", 0.8333, 0.1667, 0.4261], ["Ga", 0.0, 0.5, 0.3836], ["Ga", 0.1667, 0.8333, 0.3836], ["Ga", 0.0, 0.0, 0.3836], ["Ga", 0.1667, 0.3333, 0.3836], ["Ga", 0.3333, 0.6667, 0.3836], ["Ga", 0.3333, 0.1667, 0.3836], ["Ga", 0.5, 0.5, 0.3836], ["Ga", 0.6667, 0.8333, 0.3836], ["Ga", 0.5, 0.0, 0.3836], ["Ga", 0.6667, 0.3333, 0.3836], ["Ga", 0.8333, 0.6667, 0.3836], ["Ga", 0.8333, 0.1667, 0.3836], ["N", 0.1667, 0.6667, 0.3697], ["N", 0.3333, 1.0, 0.3697], ["N", 0.1667, 0.1667, 0.3697], ["N", 0.3333, 0.5, 0.3697], ["N", 0.5, 0.8333, 0.3697], ["N", 0.5, 0.3333, 0.3697], ["N", 0.6667, 0.6667, 0.3697], ["N", 0.8333, 1.0, 0.3697], ["N", 0.6667, 0.1667, 0.3697], ["N", 0.8333, 0.5, 0.3697], ["N", 0.0, 0.8333, 0.3697], ["N", 1.0, 0.3333, 0.3697], ["H", 0.3333, 1.0, 0.3476], ["H", 0.1667, 0.1667, 0.3476], ["H", 0.3333, 0.5, 0.3476], ["H", 0.5, 0.8333, 0.3476], ["H", 0.6667, 0.6667, 0.3476], ["H", 0.6667, 0.1667, 0.3476], ["H", 0.8333, 0.5, 0.3476], ["H", 0.0, 0.8333, 0.3476], ["H", 1.0, 0.3333, 0.3476], ["Ga", 0.9956, 0.5005, 0.0005], ["Ga", 0.1637, 0.8342, 0.0009], ["Ga", 0.992, 0.9989, 0.0001], ["Ga", 0.165, 0.3396, 0.9993], ["Ga", 0.3341, 0.6688, 0.0017], ["Ga", 0.3258, 0.1667, 0.9984], ["Ga", 0.5028, 0.4983, 0.9986], ["Ga", 0.6628, 0.831, 0.0016], ["Ga", 0.4965, 0.0009, 0.0045], ["Ga", 0.6561, 0.3248, 0.9987], ["Ga", 0.8337, 0.67, 0.0], ["Ga", 0.8275, 0.1636, 0.998], ["N", 0.1659, 0.6669, 0.0143], ["N", 0.3287, 0.0033, 0.0141], ["N", 0.1603, 0.1691, 0.0127], ["N", 0.3365, 0.5022, 0.0133], ["N", 0.4968, 0.832, 0.016], ["N", 0.4935, 0.3279, 0.0139], ["N", 0.6651, 0.666, 0.0143], ["N", 0.8282, 0.9999, 0.0141], ["N", 0.6669, 0.1668, 0.0148], ["N", 0.8258, 0.4956, 0.0129], ["N", 0.9991, 0.8377, 0.0148], ["N", 0.9943, 0.3316, 0.013], ["Ga", 0.1668, 0.6669, 0.0566], ["Ga", 0.332, 0.001, 0.0565], ["Ga", 0.166, 0.1671, 0.0557], ["Ga", 0.3346, 0.5002, 0.056], ["Ga", 0.4998, 0.8326, 0.0575], ["Ga", 0.4992, 0.3324, 0.0559], ["Ga", 0.6663, 0.6661, 0.0563], ["Ga", 0.8329, 0.0006, 0.0563], ["Ga", 0.6683, 0.168, 0.0566], ["Ga", 0.8316, 0.4989, 0.0557], ["Ga", 0.9996, 0.834, 0.0566], ["Ga", 0.9988, 0.3326, 0.0558], ["N", 0.0, 0.5, 0.0703], ["N", 0.1667, 0.8333, 0.0703], ["N", 0.0, 0.0, 0.0703], ["N", 0.1667, 0.3333, 0.0703], ["N", 0.3333, 0.6667, 0.0703], ["N", 0.3333, 0.1667, 0.0703], ["N", 0.5, 0.5, 0.0703], ["N", 0.6667, 0.8333, 0.0703], ["N", 0.5, 0.0, 0.0703], ["N", 0.6667, 0.3333, 0.0703], ["N", 0.8333, 0.6667, 0.0703], ["N", 0.8333, 0.1667, 0.0703], ["Ga", 0.0, 0.5, 0.1128], ["Ga", 0.1667, 0.8333, 0.1128], ["Ga", 0.0, 0.0, 0.1128], ["Ga", 0.1667, 0.3333, 0.1128], ["Ga", 0.3333, 0.6667, 0.1128], ["Ga", 0.3333, 0.1667, 0.1128], ["Ga", 0.5, 0.5, 0.1128], ["Ga", 0.6667, 0.8333, 0.1128], ["Ga", 0.5, 0.0, 0.1128], ["Ga", 0.6667, 0.3333, 0.1128], ["Ga", 0.8333, 0.6667, 0.1128], ["Ga", 0.8333, 0.1667, 0.1128], ["N", 0.1667, 0.6667, 0.1267], ["N", 0.3333, 1.0, 0.1267], ["N", 0.1667, 0.1667, 0.1267], ["N", 0.3333, 0.5, 0.1267], ["N", 0.5, 0.8333, 0.1267], ["N", 0.5, 0.3333, 0.1267], ["N", 0.6667, 0.6667, 0.1267], ["N", 0.8333, 1.0, 0.1267], ["N", 0.6667, 0.1667, 0.1267], ["N", 0.8333, 0.5, 0.1267], ["N", 0.0, 0.8333, 0.1267], ["N", 1.0, 0.3333, 0.1267], ["Ga", 0.1667, 0.6667, 0.1692], ["Ga", 0.3333, 1.0, 0.1692], ["Ga", 0.1667, 0.1667, 0.1692], ["Ga", 0.3333, 0.5, 0.1692], ["Ga", 0.5, 0.8333, 0.1692], ["Ga", 0.5, 0.3333, 0.1692], ["Ga", 0.6667, 0.6667, 0.1692], ["Ga", 0.8333, 1.0, 0.1692], ["Ga", 0.6667, 0.1667, 0.1692], ["Ga", 0.8333, 0.5, 0.1692], ["Ga", 0.0, 0.8333, 0.1692], ["Ga", 1.0, 0.3333, 0.1692], ["N", 0.0, 0.5, 0.1831], ["N", 0.1667, 0.8333, 0.1831], ["N", 0.0, 0.0, 0.1831], ["N", 0.1667, 0.3333, 0.1831], ["N", 0.3333, 0.6667, 0.1831], ["N", 0.3333, 0.1667, 0.1831], ["N", 0.5, 0.5, 0.1831], ["N", 0.6667, 0.8333, 0.1831], ["N", 0.5, 0.0, 0.1831], ["N", 0.6667, 0.3333, 0.1831], ["N", 0.8333, 0.6667, 0.1831], ["N", 0.8333, 0.1667, 0.1831], ["Ga", 0.0, 0.5, 0.2255], ["Ga", 0.1667, 0.8333, 0.2255], ["Ga", 0.0, 0.0, 0.2255], ["Ga", 0.1667, 0.3333, 0.2255], ["Ga", 0.3333, 0.6667, 0.2255], ["Ga", 0.3333, 0.1667, 0.2255], ["Ga", 0.5, 0.5, 0.2255], ["Ga", 0.6667, 0.8333, 0.2255], ["Ga", 0.5, 0.0, 0.2255], ["Ga", 0.6667, 0.3333, 0.2255], ["Ga", 0.8333, 0.6667, 0.2255], ["Ga", 0.8333, 0.1667, 0.2255], ["N", 0.1667, 0.6667, 0.2394], ["N", 0.3333, 1.0, 0.2394], ["N", 0.1667, 0.1667, 0.2394], ["N", 0.3333, 0.5, 0.2394], ["N", 0.5, 0.8333, 0.2394], ["N", 0.5, 0.3333, 0.2394], ["N", 0.6667, 0.6667, 0.2394], ["N", 0.8333, 1.0, 0.2394], ["N", 0.6667, 0.1667, 0.2394], ["N", 0.8333, 0.5, 0.2394], ["N", 0.0, 0.8333, 0.2394], ["N", 1.0, 0.3333, 0.2394], ["H", 0.3333, 1.0, 0.2616], ["H", 0.1667, 0.1667, 0.2616], ["H", 0.3333, 0.5, 0.2616], ["H", 0.5, 0.8333, 0.2616], ["H", 0.6667, 0.6667, 0.2616], ["H", 0.6667, 0.1667, 0.2616], ["H", 0.8333, 0.5, 0.2616], ["H", 0.0, 0.8333, 0.2616], ["H", 1.0, 0.3333, 0.2616], ["O", 0.2666, 0.8628, 0.8108], ["Ti", 0.8435, 0.8774, 0.7899], ["O", 0.0895, 0.1018, 0.7526], ["N", 0.5575, 0.9313, 0.9181], ["N", 0.2106, 0.9516, 0.864], ["Ti", 0.016, 0.7304, 0.9362], ["N", 0.5017, 0.9576, 0.8598], ["Ti", 0.6432, 0.1375, 0.9383], ["N", 0.7109, 0.6768, 0.7942], ["O", 0.152, 0.8332, 0.9617], ["Ti", 0.3255, 0.491, 0.6651], ["O", 0.7618, 0.138, 0.8373], ["O", 0.3547, 0.6985, 0.9584], ["N", 0.01, 0.8599, 0.694], ["Si", 0.6646, 0.5379, 0.7717], ["Si", 0.5508, 0.2582, 0.6717], ["Ti", 0.7687, 0.4053, 0.8886], ["N", 0.8037, 0.1401, 0.9558], ["O", 0.6176, 0.2869, 0.7437], ["Ti", 0.1807, 0.9164, 0.7852], ["O", 0.3673, 0.4465, 0.9125], ["N", 0.5451, 0.1603, 0.8139], ["Ti", 0.1548, 0.9856, 0.6708], ["Ti", 0.1295, 0.0649, 0.9306], ["O", 0.1481, 0.8017, 0.7544], ["N", 0.6557, 0.1857, 0.6796], ["Si", 0.5045, 0.8459, 0.9496], ["Ti", 0.8481, 0.0333, 0.933], ["Ti", 0.4323, 0.3326, 0.9327], ["O", 0.7112, 0.8748, 0.6491], ["Ti", 0.3284, 0.8159, 0.6667], ["O", 0.1783, 0.4022, 0.9612], ["Ti", 0.6715, 0.0043, 0.6742], ["O", 0.1298, 0.4528, 0.9047], ["Si", 0.0539, 0.4102, 0.7241], ["O", 0.3063, 0.6426, 0.65], ["O", 0.1572, 0.1292, 0.6948], ["N", 0.5394, 0.38, 0.6944], ["O", 0.2401, 0.2998, 0.7923], ["O", 0.6675, 0.874, 0.7633], ["O", 0.5031, 0.9433, 0.6497], ["N", 0.5826, 0.5678, 0.7427], ["O", 0.1688, 0.5771, 0.7229], ["O", 0.8195, 0.2981, 0.7764], ["O", 0.7192, 0.2388, 0.9057], ["O", 0.3372, 0.3172, 0.7398], ["Ti", 0.6119, 0.6821, 0.8262], ["Ti", 0.2944, 0.8633, 0.85], ["Si", 0.5888, 0.0485, 0.83], ["O", 0.0965, 0.1409, 0.8572], ["O", 0.9657, 0.0087, 0.9595], ["N", 0.4943, 0.7091, 0.875], ["Ti", 0.0038, 0.991, 0.72], ["N", 0.8545, 0.6867, 0.9601], ["Si", 0.1944, 0.2668, 0.758], ["O", 0.2928, 0.1707, 0.9579], ["O", 0.6139, 0.8795, 0.7041], ["O", 0.6527, 0.3858, 0.6477], ["O", 0.3943, 0.7593, 0.7615], ["O", 0.7996, 0.523, 0.7617], ["O", 0.6365, 0.8318, 0.9619], ["O", 0.5323, 0.0274, 0.7588], ["Si", 0.2355, 0.1115, 0.8662], ["Ti", 0.5072, 0.1675, 0.7725], ["O", 0.8512, 0.8442, 0.7437], ["N", 0.0217, 0.993, 0.647], ["Ti", 0.2612, 0.7509, 0.7369], ["O", 0.6704, 0.6826, 0.9108], ["N", 0.7727, 0.8656, 0.831], ["O", 0.9394, 0.4518, 0.6494], ["O", 0.0257, 0.5338, 0.9609], ["Si", 0.5772, 0.8927, 0.8833], ["O", 0.0199, 0.1519, 0.9148], ["Ti", 0.53, 0.5668, 0.8877], ["O", 0.107, 0.3472, 0.7505], ["Ti", 0.7069, 0.5756, 0.9358], ["O", 0.0098, 0.8917, 0.7965], ["N", 0.5311, 0.4711, 0.9593], ["O", 0.5607, 0.3942, 0.7918], ["Ti", 0.1502, 0.2836, 0.8251], ["N", 0.2275, 0.6615, 0.8597], ["O", 0.6788, 0.3647, 0.8542], ["Si", 0.3449, 0.6095, 0.8516], ["O", 0.3885, 0.5087, 0.7017], ["N", 0.4902, 0.5301, 0.6471], ["O", 0.4246, 0.6376, 0.8205], ["O", 0.8126, 0.6772, 0.6467], ["O", 0.9464, 0.4745, 0.8735], ["N", 0.2613, 0.1827, 0.901], ["Ti", 0.0333, 0.1842, 0.6716], ["N", 0.859, 0.1607, 0.654], ["Ti", 0.672, 0.7673, 0.7292], ["Ti", 0.8587, 0.8445, 0.6682], ["O", 0.5673, 0.9288, 0.8065], ["O", 0.057, 0.3789, 0.8211], ["O", 0.7546, 0.9749, 0.8834], ["O", 0.4966, 0.9769, 0.9653], ["O", 0.3565, 0.227, 0.8444], ["O", 0.616, 0.2611, 0.9602], ["O", 0.1291, 0.6687, 0.9132], ["O", 0.8826, 0.0107, 0.6957], ["Ti", 0.8629, 0.32, 0.6773], ["N", 0.0521, 0.3291, 0.6927], ["O", 0.3993, 0.1624, 0.653], ["O", 0.5812, 0.4029, 0.9075], ["O", 0.8457, 0.5621, 0.9138], ["N", 0.9481, 0.1157, 0.8078], ["N", 0.2067, 0.8557, 0.6498], ["Ti", 0.6397, 0.5418, 0.6684], ["O", 0.193, 0.3227, 0.6465], ["O", 0.5873, 0.54, 0.8512], ["N", 0.265, 0.4268, 0.8583], ["O", 0.7069, 0.698, 0.6931], ["O", 0.3187, 0.0873, 0.7729], ["N", 0.89, 0.3865, 0.7213], ["Si", 0.1039, 0.569, 0.8849], ["Ti", 0.198, 0.3239, 0.8924], ["Ti", 0.8908, 0.247, 0.8067], ["O", 0.3275, 0.8586, 0.7043], ["Si", 0.5374, 0.8954, 0.7723], ["O", 0.0436, 0.893, 0.9166], ["Ti", 0.5373, 0.3152, 0.8291], ["Si", 0.4638, 0.435, 0.7206], ["Ti", 0.8682, 0.0328, 0.8467], ["Ti", 0.1709, 0.539, 0.9426], ["Si", 0.7865, 0.3767, 0.7492]]}, "definitions": "The barrier for holes is the channel's valence edge less the insulator's, and that for electrons is the insulator's conduction edge less the channel's. By our own rule, the glass's valence edge passes over one filled level for every 20 anions, which in oxides usually puts it 0.2 to 0.7 eV under the highest, and with nitrogen can put it further. Its conduction edge passes over up to as many empty levels that are spread over fewer than ten atoms.", "run_times": ["r²SCAN and HSE06 on the channel's crystal (4 atoms): 11 s on 16 vCPUs (Intel Xeon).", "melt, quench and vibrations of the glass with PET-MAD, 6 runs (110 atoms): 1,357 to 1,511 s each on 4 vCPUs (Intel Xeon).", "r²SCAN relaxation of the glass in the DFT code, 6 runs (110 atoms): 198 to 431 s each on 16 vCPUs (AMD EPYC, Intel Xeon).", "levels of the glass in the DFT code, once with HSE06 and twice with dielectric-dependent PBE0, 6 runs (110 atoms): 346 to 658 s each on 16 vCPUs (AMD EPYC, Intel Xeon).", "melt and quench of the insulator on the channel with PET-MAD, 10 runs (294 atoms): 707 to 3,909 s each on 16 vCPUs (AMD EPYC, Intel Xeon).", "r²SCAN relaxation of the stack in the DFT code, 10 runs (384 atoms): 303 to 1,377 s each on 16 vCPUs (AMD EPYC, Intel Xeon)."]}